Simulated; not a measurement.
{"formula": "SrLa3O4Se3", "space_group": "Amm2", "property": "phonon spectrum", "method": {"name": "harmonic phonons by finite displacements in r²SCAN", "program": "Our DFT code for the forces and phonopy 4.13 for the interpolation, with our own scripts for the force constants and sums", "known_error": "In our tests of r²SCAN, 11 of 136 crystals with a measured structure had an imaginary mode, and in 7 crystals whose lowest mode was at 20i to 73i cm⁻¹, VASP's lay within 9 cm⁻¹ of it."}, "notes": ["The force constants are from frozen waves at 6 distinct wavevectors, on a superlattice that is at least 8 Å across.", "The electrons are smeared by 0.15 eV, which weakens any anomaly that comes from the Fermi surface.", "The zone's boundary is listed only where a wave doubles the cell.", "In a metal an imaginary mode can depend on the functional: in our test on a compound without moments, one of about 70i cm⁻¹ in r²SCAN was a real 75 in PBEsol.", "The k-points can move a metal's low modes far: in our tests a denser mesh raised one by half in one metal, and made a large imaginary one real in another.", "The dispersion's lines are in the reciprocal axes of the conventional cell, and run from Γ up to the wave that doubles the primitive cell. A point with * is interpolated, which is least sure for the lowest branches, and can make a real mode imaginary. On a superlattice under 10 Å across, a low mode with * can be off by half or more, as one was in our test of HfVGe.", "A negative frequency is an imaginary one.", "Wavevectors q are in the reciprocal axes of the conventional cell."], "caution": "Some of these results are doubtful; see the notes after them.", "values": {"has_imaginary_modes": true, "most_imaginary_frequency_cm-1": -152, "most_imaginary_at": "q = (1/2, 1/2, 1/2)", "highest_frequency_cm-1": 551, "optical_frequencies_at_gamma_cm-1": [11, 78, 81, 82, 87, 90, 94, 95, 105, 118, 120, 129, 131, 146, 146, 190, 191, 201, 284, 287, 304, 318, 330, 355, 358, 415, 423, 429, 484, 516], "frequencies_at_zone_boundary_cm-1": {"q = (1/2, 1/2, 1/2)": [-152, 52, 81, 83, 86, 94, 95, 102, 106, 109, 110, 112, 124, 131, 134, 140, 150, 184, 187, 188, 198, 281, 284, 298, 311, 322, 328, 330, 345, 461, 510, 517, 532], "q = (1/2, 0, 0)": [-151, 30, 40, 47, 57, 60, 74, 80, 86, 93, 97, 99, 116, 117, 121, 129, 144, 156, 174, 185, 190, 279, 294, 300, 319, 355, 379, 392, 404, 445, 455, 463, 504], "q = (1/2, 0, 1)": [-149, 61, 61, 65, 70, 71, 72, 76, 81, 83, 86, 88, 107, 108, 125, 131, 149, 159, 172, 185, 192, 277, 296, 300, 319, 363, 385, 392, 404, 436, 441, 461, 509], "q = (0, 1/2, 1/2)": [18, 68, 77, 91, 95, 95, 101, 102, 109, 109, 112, 116, 117, 134, 142, 143, 147, 178, 182, 203, 205, 269, 276, 281, 287, 326, 352, 379, 387, 423, 468, 516, 551], "q = (0, 0, 1)": [23, 24, 47, 65, 70, 76, 77, 80, 85, 93, 99, 104, 105, 117, 128, 133, 145, 146, 192, 196, 205, 283, 288, 310, 321, 330, 355, 358, 415, 429, 432, 485, 510]}, "dispersion_cm-1": {"(ζ, 0, 0)": {"ζ = 0": [0, 0, 0, 11, 78, 81, 82, 87, 90, 94, 95, 105, 118, 120, 129, 131, 146, 146, 190, 191, 201, 284, 287, 304, 318, 330, 355, 358, 415, 423, 429, 484, 516], "ζ = 1/4*": [-97, -6, 28, 34, 48, 69, 70, 81, 90, 92, 100, 104, 117, 120, 123, 130, 140, 159, 184, 188, 196, 281, 292, 298, 333, 335, 378, 379, 401, 411, 445, 483, 513], "ζ = 1/2": [-151, 30, 40, 47, 57, 60, 74, 80, 86, 93, 97, 99, 116, 117, 121, 129, 144, 156, 174, 185, 190, 279, 294, 300, 319, 355, 379, 392, 404, 445, 455, 463, 504]}, "(0, ζ, 0)": {"ζ = 0": [0, 0, 0, 11, 78, 81, 82, 87, 90, 94, 95, 105, 118, 120, 129, 131, 146, 146, 190, 191, 201, 284, 287, 304, 318, 330, 355, 358, 415, 423, 429, 484, 516], "ζ = 1/12*": [-10, 9, 23, 33, 77, 81, 81, 89, 91, 94, 96, 110, 117, 120, 128, 137, 147, 147, 190, 190, 201, 278, 301, 303, 314, 330, 353, 357, 413, 425, 428, 486, 518], "ζ = 1/2*": [18, 67, 82, 88, 91, 96, 101, 103, 109, 109, 113, 116, 117, 134, 142, 143, 147, 177, 183, 203, 205, 269, 275, 282, 287, 326, 352, 379, 387, 423, 468, 516, 551], "ζ = 1": [23, 24, 47, 65, 70, 76, 77, 80, 85, 93, 99, 104, 105, 117, 128, 133, 145, 146, 192, 196, 205, 283, 288, 310, 321, 330, 355, 358, 415, 429, 432, 485, 510]}, "(0, 0, ζ)": {"ζ = 0": [0, 0, 0, 11, 78, 81, 82, 87, 90, 94, 95, 105, 118, 120, 129, 131, 146, 146, 190, 191, 201, 284, 287, 304, 318, 330, 355, 358, 415, 423, 429, 484, 516], "ζ = 1/2*": [15, 20, 29, 44, 79, 79, 79, 81, 86, 93, 97, 105, 114, 118, 128, 132, 146, 146, 191, 193, 204, 283, 288, 307, 319, 330, 355, 358, 415, 428, 429, 484, 513], "ζ = 1": [23, 24, 47, 65, 70, 76, 77, 80, 85, 93, 99, 104, 105, 117, 128, 133, 145, 146, 192, 196, 205, 283, 288, 310, 321, 330, 355, 358, 415, 429, 432, 485, 510]}}, "density_of_states": {"bin_width_cm-1": 40, "percent_of_modes": [3, 10, 24, 12, 11, 1, 4, 7, 7, 5, 4, 3, 4, 2], "percent_imaginary": 2.6}, "mean_frequency_cm-1": null, "zero_point_energy_meV_per_atom": null, "vibrational_entropy_J_per_K_mol_atoms": null, "isochoric_heat_capacity_J_per_K_mol_atoms": null}, "structure": {"cell": {"a": 8.19, "b": 4.213, "c": 13.794}, "sites": [["Sr", "2a", 0, 0, 0], ["La", "2b", 0.5, 0, 0.0099], ["La", "4c", 0.2407, 0, 0.673], ["O", "2a", 0, 0, 0.5911], ["O", "2b", 0.5, 0, 0.5967], ["O", "4c", 0.2567, 0, 0.0932], ["Se", "2a", 0, 0, 0.316], ["Se", "4c", 0.3228, 0, 0.3537]], "relaxed_in": "r²SCAN", "starting_structure": "a calculated one, made by putting other elements into a structure from the Materials Project or the Crystallography Open Database and relaxing it with the learned potential PET-OMat"}, "ground_state": {"method": "r²SCAN", "program": "our DFT code", "energy_above_hull_meV_per_atom": 46, "magnetic_order": "none"}, "notes_on_the_results": {"notes": ["The imaginary modes weren't calculated again with more k-points, although too few can make one where the bands are steep.", "There are imaginary modes at 3 of the 6 wavevectors that were calculated. The lowest calculated mode is 152i cm⁻¹ at q = (1/2, 1/2, 1/2). It has 100% of its kinetic energy on Se, and moves the atoms mostly along a. Se moves furthest. So the crystal, as calculated, would distort at 0 K, unless zero-point motion prevents it. Heat can make such a structure stable, which harmonic phonons can't show.", "The sums over the modes don't count as values, since they need every mode to be real. With every imaginary mode, which is 2.6% of all, taken as a real one of the same size, the sums over the zone give a mean frequency of 210 cm⁻¹, a zero-point energy of 39.1 meV per atom, and at 298 K an entropy of 32.3 and a heat capacity of 22.3 J/(K·mol of atoms). The lowest gap in the spectrum runs from 205 to 267 cm⁻¹."]}, "run_times": {"this_property": ["Our DFT code, r²SCAN single point, 94 runs: from 13 s (11 atoms, 256 k-points) to 56 s (22 atoms, 128 k-points) on 16 vCPUs (AMD EPYC), summing to 55 min.", "phonopy, phonon spectrum and thermal properties from given force constants (11 atoms): 2 s on 4 vCPUs (AMD EPYC).", "phonopy, phonon density of states from given force constants (11 atoms): 2 s on 4 vCPUs (AMD EPYC).", "phonopy, phonon dispersion from given force constants (11 atoms): 2 s on 4 vCPUs (AMD EPYC).", "Together these used 15 vCPU-hours."]}}